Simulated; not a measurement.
{"fragment": "AlH(CH3)", "formula": "AlCH4", "covered_by": "Al*, 23 in the cell, or 15.7 a nm²", "face": "θ-CuAl₂(001)", "about": "Part of a network of reactions for the thermal atomic layer deposition of CuAl2 on itself. The slab was cut from the crystal at rev-vdW-DF2's lattice (a = 6.044, c = 4.870 Å), and is 7.1 Å thick, with its lowest 55% of atoms held and Al outermost. In rev-vdW-DF2 it had the lowest surface energy of 29 endings of 9 low-index faces that aren't polar, each in its smallest cell, at chemical potentials midway between those of the film's equilibria with its two neighbouring solids. In rev-vdW-DF2's tests of this slab with Cl, CO and an adatom, a finer k-mesh than the energies' moved an energy of adsorption by up to 0.07 eV (5.8%), a wider cell (where the site was the same) by 0.02 eV (1.8%), and more held layers by 0.10 eV (8.0%), where the percentages are of those energies' mean size. The film is taken to be this form of the crystal, though it may grow in another, or be amorphous.", "method": "Plane-wave PAW DFT in our DFT code. rev-vdW-DF2 made the structures and vibrations, from starts that learned potentials proposed, and r²SCAN+rVV10, optB88-vdW and RPBE are single points on those structures. optB88-vdW is close kin to rev-vdW-DF2, so their agreement shows little. RPBE has no dispersion, so it binds large fragments too weakly, to the slab and to each other. A star marks what is adsorbed. Energies are electronic, with no zero-point energy unless they say so. PET-MAD ran with D3 dispersion. The slab is Al64Cu24, with its lowest 48 atoms held, in a cell of 1.46 nm² by 27.5 Å, with a dipole correction. Its k-mesh is 3×3 for structures and 3×3 for energies, which are extrapolated from a Gaussian smearing of 0.2 eV. Each energy had a search for lower electronic states. rev-vdW-DF2's also tested for a magnet, and the other methods have spin only where it found one. In a bond or a structure the slab's atoms are marked (s) and the layer's (l), and z is from the slab's highest atom under the layer alone. Atoms count as bonded within 1.22 times the sum of their covalent radii plus 0.1 Å, and hollows of different stacking aren't told apart. Wavenumbers are with the slab held still, so by the reduced mass the stretch of a bond to one of its atoms is too low, by up to about half where that atom is much the lighter. The layer is held still too, so the stretch of a heavy atom's bond to one of its light atoms can be several times too low. The layer serves as the surface. Its atoms stay near their places in the lowest arrangement found in which all touch the slab, and none of the slab's moves by over about 1.8 Å. Each energy is taken against that layer alone. Whatever the equation names is added to the whole layer. Whether such a layer would form, or last at a process's temperature, isn't tested here.", "the_layer_alone_in_rev-vdW-DF2": {"copies_by_their_bonds": {"Al to 4 Al and 1 Cu": 7, "Al to 1 Al": 6, "Al to 2 Al": 5, "Al to 3 Al": 3, "no bond to the slab": 2}, "contacts_of_bonding_length_between_copies": {"Al–Al": 59}}, "known_errors": ["Against 9 binding energies of H, O and small molecules on Ru, Rh and Ir, derived from measurements, the mean absolute error was 0.33 eV (29% of the mean size) in rev-vdW-DF2, 0.49 (43%) in r²SCAN+rVV10, 0.33 (29%) in optB88-vdW and 0.29 (25%) in RPBE. In rev-vdW-DF2, all of them were too strong. RPBE's error is mostly that of NH₃ and two alkanes, which it binds too weakly or not at all. In rev-vdW-DF2, 7 differences between them of over 0.2 eV (0.61 on average) were 25% off, and 100% had the right sign. So rev-vdW-DF2 missed our pass mark (0.2 eV and 25%, with differences under 50% off and 85% right in sign). Trends between faces are barely tested. No measured case had a halogen, a precursor or a large ligand, or was on Mo or a compound.", "In all 26 whole reactions that were checked against tabulated enthalpies (of metal halides, carbonyls and RuO₄), all four methods put the way from the gaseous precursor to the film too far uphill, by a mean 1.6 to 1.9 eV a molecule (47% to 57% of the mean size). Their spread doesn't show this error, and how it's shared among the steps is unknown.", "That check is of clean faces. Among spectators only two values were checked, water's binding among O on Ru and CO's barrier to burning among O on Rh (with 0.44 of a layer, against the measured 0.5), and the mean absolute error was 0.18 eV (20% of the mean size) in rev-vdW-DF2, 0.33 (37%) in r²SCAN+rVV10, 0.18 (21%) in optB88-vdW and 0.27 (30%) in RPBE. These are too few for a pass.", "A lower arrangement may exist. A fragment that is no step's reactant has seldom had such a start.", "Of 161 random states and tops on covered faces, a search twice as long from another seed found one lower by over 0.1 eV for 29 (18%), by 1.12 eV at most, and only a higher one for 25. It found one for 1 of the 2 that had none.", "In 14 random cases with no spin in the narrower cells, VASP's r²SCAN+rVV10 gave the saddles' heights over their two ends within 0.008 eV of this program's on average (1.0% of their mean size), and 0.04 eV at worst."], "search": "The learned potential PET-MAD relaxed 40 starts, and then 16 changes to the lowest. Another learned potential relaxed the lowest again, with more starts. DFT relaxed 5 of the proposed structures.", "reaction": "Al(solid) + CH4(g) → AlH(CH3)*", "its_energy_eV": {"covered": {"rev-vdW-DF2": 0.17, "r²SCAN+rVV10": 0.1, "optB88-vdW": 0.06, "RPBE": 0.47, "range": "0.41 eV, 205% of their mean size (0.11 eV without RPBE)", "signs": "agree"}, "clean": {"rev-vdW-DF2": 0.0, "r²SCAN+rVV10": 0.04, "optB88-vdW": -0.22, "RPBE": 0.23}}, "rise_from_the_clean_face_eV": {"rev-vdW-DF2": 0.17, "r²SCAN+rVV10": 0.06, "optB88-vdW": 0.28, "RPBE": 0.24, "range": "0.22 eV, 117% of their mean size (0.22 eV without RPBE)", "signs": "agree"}, "in_rev-vdW-DF2": {"bonded": "Al to 4 Al; H to 1 Al", "bonded_on_the_clean_face": "Al to 3 Al; H to 1 Al", "bonds_to_the_slab_Å": {"Al1–Al(l)": [2.7, 2.78, 2.85, 2.94], "H6–Al(l)": [1.72]}, "own_bonds_Å": {"Al1–C2": 1.98, "C2–H3": 1.1, "C2–H4": 1.1, "C2–H5": 1.1, "Al1–H6": 1.81}, "bader_charge_e": -0.16, "bader_charges_e": {"Al1": 1.36, "C2": -0.7, "H3": 0.0, "H4": -0.0, "H5": 0.0, "H6": -0.83}, "work_function_eV": {"the_layer_alone": 4.32, "with_it": 4.32}, "wavenumbers_cm-1": "75 77 93 126 151 175 468 597 619 627 1022 1148 1357 1389 1393 2926 3009 3013", "structure_Å": "Al1 0.00 0.00 3.86; C2 0.66 -0.77 5.56; H3 0.54 -0.06 6.39; H4 1.73 -1.03 5.47; H5 0.10 -1.69 5.80; H6 -1.78 0.23 4.16; Al(l) -2.54 0.43 2.63; Al(l) -0.61 -1.84 1.98; Al(l) 0.67 2.66 3.42; Al(l) -0.39 1.34 1.27"}, "run_times": ["a search for a fragment's layers with the learned potential PET-MAD (116 atoms): 3,541 s on 16 vCPUs (AMD EPYC).", "anneals by molecular dynamics, and relaxations with a learned potential, and not DFT (111 atoms): 121 s on one shared H100.", "relaxations with a learned potential, and not DFT, 2 runs (111 to 117 atoms): 2 to 18 s each on one shared H100.", "rev-vdW-DF2 relaxation of a slab in our DFT code, 13 runs (111 to 117 atoms): 81 to 832 s each on 16 vCPUs (AMD EPYC, Intel Xeon).", "rev-vdW-DF2 single point on a slab in our DFT code, with a search for lower electronic states, 5 runs (111 to 117 atoms): 62 to 589 s each on 16 vCPUs (AMD EPYC, Intel Xeon).", "a search for a fragment's poses with the learned potential PET-MAD (117 atoms): 304 s on 16 vCPUs (Intel Xeon).", "r²SCAN+rVV10 single point on a slab in our DFT code, with a search for lower electronic states, 2 runs (111 to 117 atoms): 134 to 354 s each on 16 vCPUs (AMD EPYC, Intel Xeon).", "optB88-vdW single point on a slab in our DFT code, with a search for lower electronic states, 2 runs (111 to 117 atoms): 56 to 98 s each on 16 vCPUs (AMD EPYC).", "RPBE single point on a slab in our DFT code, with a search for lower electronic states, 2 runs (111 to 117 atoms): 46 to 63 s each on 16 vCPUs (AMD EPYC, Intel Xeon).", "rev-vdW-DF2 force constants of an adsorbate by finite differences in our DFT code (117 atoms): 931 s on 16 vCPUs (AMD EPYC)."]}